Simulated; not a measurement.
{"formula": "HgZn(AsO4)(OH)", "space_group": "Pnma", "property": "spin–orbit splittings at the band edges", "method": {"name": "r²SCAN with spin–orbit coupling", "program": "dft", "known_error": "In our tests on 11 semiconductors with no atom heavier than tellurium, r²SCAN's split-off energies were typically 5% under the measured ones (in Carrier and Wei, arXiv:cond-mat/0403409), while its gaps are usually too narrow, and its spin splittings have had only one test against measurement (Sakano et al., arXiv:1205.3005)."}, "notes": ["The bands, and so the gap, were made self-consistent with spin–orbit coupling, with no atom moved.", "The crystal has an inversion, which with time reversal keeps every level twofold, so no band's spins are split.", "The remaining notes are on the crystal's structure and ground state.", "The gap of an oxide of Zn, Cd, In or tetravalent Sn in r²SCAN is often half the real one."], "values": {"r²SCAN_gap_without_the_coupling_eV": 2.13, "r²SCAN_gap_with_the_coupling_eV": 2.14, "valence_top_at": "Γ", "conduction_bottom_at": "Γ", "valence_spin_splitting_meV": 0, "valence_spin_splitting_coefficient_α_eV_Å": 0, "conduction_spin_splitting_meV": 0, "conduction_spin_splitting_coefficient_α_eV_Å": 0}, "structure": {"cell": {"a": 7.713, "b": 6.267, "c": 8.679}, "sites": [["Hg", "4c", 0.1075, 0.25, 0.3302], ["Zn", "4a", 0, 0, 0], ["H", "4c", 0.2583, 0.25, 0.0519], ["As", "4c", 0.15, 0.25, 0.6858], ["O", "4c", 0.1386, 0.25, 0.0874], ["O", "4c", 0.3351, 0.25, 0.5788], ["O", "4c", 0.4888, 0.25, 0.9517], ["O", "8d", 0.136, 0.024, 0.7913]], "relaxed_in": "r²SCAN", "starting_structure": "a measured one from the Crystallography Open Database"}, "ground_state": {"method": "r²SCAN", "program": "dft", "energy_above_hull_meV_per_atom": 0, "magnetic_order": "none"}, "notes_on_the_results": {"notes": ["Without the coupling, neither edge is a threefold level that lies clear of the other bands, so no split-off energy is given."]}, "run_times": {"this_property": ["r²SCAN+SOC single point with band energies (36 atoms, 24 k-points, with a search for the band edges over many further k-points): 35 s on 16 vCPUs (AMD EPYC)."]}}